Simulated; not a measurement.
{"material": "rutile TiO₂ with 2 Al for Ti and 1 O vacancy in 8 formula units, in the lowest arrangement found, as a (101) film at −1% biaxial strain", "wanted": "its permittivity, soft modes and gap, as a capacitor's dielectric", "series": ["rutile TiO₂ with n times 2 Al for Ti and 1 O vacancy, in the lowest arrangement found, as a (101) film at −1% biaxial strain: the share changes", "rutile TiO₂ with 2 Al for Ti and 1 O vacancy in 8 formula units, in the lowest arrangement found, as a (hkl) film at −1% biaxial strain: the film's plane changes", "rutile TiO₂ with 2 Al for Ti and 1 O vacancy in 8 formula units, in the lowest arrangement found, as a (101) film under biaxial strain: the strain changes"], "method": "Plane-wave PAW DFT in VASP 6.6.1 (a patched build, r10), at 0 K and without spin, in a neutral periodic cell, Ti₆Al₂O₁₅. It has a cutoff of 600 eV, mostly the GW potentials, a correction for Pulay stress, and 16 k-points, moved a quarter of a step off Γ. The learned potential PET-MAD relaxed all 16 distinct arrangements of the added and missing atoms, and the film keeps the stress-free cell's. It then searched for distortions from 33 shaken starts, and PBEsol relaxed its lowest 2 minima and went on from the lowest. The arrangements had two searches, of which the second and longer favoured symmetric ones, and replaced the first only if PBEsol put it 3 meV per formula unit lower. As the cell repeats, its added Al atoms form endless sheets of sites under 4.7 Å apart. Each functional relaxed the atoms and the lattice itself, and went on downhill wherever a vibration at Γ was unstable, alone or with a strain, whose stiffness was taken from the learned potential. So only distortions with this cell's period were tried. The film is a bulk cell with no surfaces, which can stretch and shear out of its plane. Its strain is counted from the stress-free cell's lattice in the same functional, with the shear that its dopants' order gives it, and is positive in tension. Force constants are by central differences: along all 66 directions in PBEsol, and along the soft and polar ones (10 in r²SCAN+rVV10 and 11 in the LDA) in the others, with PBEsol's between the rest. Optical permittivities and Born charges are by perturbation theory, which VASP doesn't have for meta-GGAs. So each permittivity that is labelled r²SCAN+rVV10 has that functional's structure and forces, but PBEsol's optical part and Born charges on that structure. For fields of 1 MV/cm, the atoms are relaxed at fixed strain under the field's forces on their zero-field Born charges, with the symmetry that the field leaves. Gaps are on a finer mesh through Γ. A hybrid's is for the r²SCAN+rVV10 structure, as PBEsol's gap there plus the hybrid's change from it on a coarse mesh. The dielectric-dependent hybrid is PBE0 with its share of exact exchange set to 1 over PBEsol's mean optical permittivity there.", "definitions": "Permittivities are relative and at fixed strain, for one domain with classical ions at 0 K, and have no part from moving walls, hopping defects or carriers. a, b and c are the conventional axes of the ideal rutile structure, as this cell deforms them. Where it shears them, values along a, b and c are along the three perpendicular directions that lie nearest to them. A mean is a third of the trace. A numerical range is for every force constant being 0.1 eV/Å² stiffer or softer, and a permittivity is given as over a value where a direction that carries a dipole is too flat to resolve. The permittivity between two fields is the change in electric displacement over the change in field, each applied to the relaxed cell. An axis's soft mode is the lowest transverse vibration that gives at least a tenth of the ions' permittivity along it, or else the one that gives most. Where several give about a tenth, a slight change in the forces can change which that is. Even with no strain, a film's plane can split equal vibrations, and so their share. A negative frequency is an imaginary one. A polar distortion is one that allows a polarisation which the ions on their ideal sites wouldn't, and may be only a dopant's off-centring. Shifts are from the nearest ideal sites, less the anions' mean shift. Their polarisation has no part from the electrons, and includes that of the atoms that move around a dopant or vacancy, which isn't ferroelectricity. Space groups hold within 0.012 Å, and coordinations are Hoppe's effective ones. A cell's framework is the bonds of the cations on Ti's sites, up to 1.3 times each one's mean length. The cell counts as its phase while it keeps most of the ideal framework's bonds, gains few others, and keeps roughly its shape, so it may be tilted, distorted, or rebuilt around a dopant.", "known_errors": ["Against measurements, where the first method is judged by marks that were set beforehand. In these checks alone, a cell with any polar distortion counts as having a 1/ε of 0, since none of the measured crystals is ferroelectric.", "1/ε of rutile, anatase, SnO₂ and GeO₂ at room temperature, in r²SCAN+rVV10, PBEsol and the LDA: 7 values are off by a mean 27%, 31% and 21%, or with signs −23%, −31% and −19% (mark 20%). That misses.", "1/ε of rutile, titanates and BaZrO₃ under 50 K, in r²SCAN+rVV10, PBEsol and the LDA: 6 values are off by a mean 32%, 49% and 31%, or with signs −27%, −49% and −2.7% (mark 20%). That misses.", "1/ε between undoped oxides or their axes, in r²SCAN+rVV10, PBEsol and the LDA: 20 changes are off by 23%, 24% and 26% of their mean size (mark 50%); the sign is right in 20, 20 and 20 of 20 (mark 80%). That passes. Scored again afterwards, with each polar cell's own permittivity: 20 changes are off by 24%, 26% and 26% of their mean size; the sign is right in 20, 19 and 20 of 20.", "1/ε with doping or alloying, in rutile, perovskites and MgO, where Al in rutile has only a sign, in r²SCAN+rVV10, PBEsol and the LDA: 7 changes are off by 132%, 122% and 136% of their mean size (mark 50%); the sign is right in 8, 5 and 7 of 10 (mark 80%). That misses. Scored again afterwards, with each polar cell's own permittivity: 7 changes are off by 62%, 72% and 63% of their mean size; the sign is right in 8, 6 and 7 of 10.", "Anatase's soft mode under strain, with no measurement on strained rutile, in r²SCAN+rVV10, PBEsol and the LDA: 3 changes are off by 113%, 121% and 62% of their mean size (mark 50%); the sign is right in 3, 3 and 3 of 3 (mark 100%). That misses.", "SrTiO₃'s permittivity between ±1 MV/cm at room temperature, from a fit that is probably extrapolated, and which of two directions in rutile a field lowers more, in r²SCAN+rVV10, PBEsol and the LDA: 1 value is off by 39%, 54% and 17%, or with signs 39%, 54% and 17% (mark 30%); the sign is right in 1, 1 and 1 of 1 (mark 100%). That misses.", "Undoped oxides' soft modes at room temperature, in r²SCAN+rVV10, PBEsol and the LDA: 11 values are off by a mean 17%, 27% and 15%, or with signs −14%, −27% and −9% (mark 15%). That misses.", "Lattice constants from rutile to RuO₂, IrO₂ and SnO₂, in r²SCAN+rVV10, PBEsol and the LDA: 6 changes are off by 10%, 17% and 16% of their mean size (mark 20%); the sign is right in 6, 6 and 6 of 6 (mark 100%). That passes.", "Undoped oxides' lattice constants at room temperature, in r²SCAN+rVV10, PBEsol and the LDA: 12 values are off by a mean 0.2%, 0.3% and 1.2%, or with signs −0.2%, −0.3% and −1.2% (mark 0.5%). That passes.", "Undoped oxides' optical permittivity, which for the first method is PBEsol's on its structure, in r²SCAN+rVV10, PBEsol and the LDA: 7 values are off by a mean 15%, 16% and 15%, or with signs 15%, 16% and 15% (mark 10%). That misses.", "Undoped oxides' gaps, mostly optical ones, in HSE06, the dielectric-dependent hybrid, r²SCAN+rVV10, PBEsol and the LDA: 18 values are off by a mean 8%, 6%, 29%, 42% and 40%, or with signs −2.6%, 3.0%, −29%, −42% and −40% (mark 10%); 11 changes are off by 38%, 20%, 38%, 48% and 43% of their mean size (mark 50%); the sign is right in 10, 11, 10, 9 and 10 of 11 (mark 80%). That passes.", "Undoped rutile TiO₂ is much too soft here. Its permittivity in r²SCAN+rVV10 is about 270 along a and 440 along c, against a measured 90 and 167 at room temperature, and 115 and 251 at 4 K (Samara and Peercy). So it probably turns polar too readily with strain or dopants. In PBEsol even the stress-free crystal distorts, by its vibration at (½, ½, ¼), which the real one doesn't.", "A ferroelectric cell's permittivity is that of one frozen domain. So a dopant or strain that makes it more polar can lower it here, and yet raise it at room temperature, by bringing the Curie point nearer. No such permittivity has a check against measurements.", "A finer k-mesh moved a soft mode's force constant by up to 0.1 eV/Å² in rutile, anatase and SrTiO₃, which is about 3% of a permittivity of 100, and 30% of one of 1,000. Equivalent axes can differ by as much. Four cases were repeated whole on finer meshes, which moved their gaps by under 1%.", "In the first 63 repeats in Quantum ESPRESSO, with other potentials, PBEsol's 1/ε differed by a median 3%. Soft crystals differed more: KTaO₃'s permittivity was about 330 here and 2,500 there, and BaO's 109 and 75.", "A doped cell is one arrangement, and not an average over them. So the arrangement, and the cell's shape, can decide the sign of a change, and of a trend with the share.", "The learned potential slightly favours polar forms. Of the first 135 cells that were searched again from another seed, two ended lower, by 1 and 4 meV per formula unit. "], "static_permittivity_normal_to_the_film": {"r²SCAN+rVV10": 57.8, "PBEsol": 65.3, "LDA": 57.7}, "static_permittivity_along_a_b_c": {"r²SCAN+rVV10": [30.9, 30.5, 63.0], "PBEsol": [30.5, 29.9, 72.4], "LDA": [33.0, 32.5, 62.7]}, "mean_static_permittivity": {"r²SCAN+rVV10": 41.5, "PBEsol": 44.3, "LDA": 42.8}, "principal_static_permittivities": {"r²SCAN+rVV10": [27.1, 33.3, 63.9], "PBEsol": [28.5, 30.9, 73.4], "LDA": [27.2, 37.6, 63.5]}, "optical_permittivity_along_a_b_c": {"PBEsol on the r²SCAN+rVV10 structure": [5.65, 5.63, 6.52], "PBEsol": [5.58, 5.56, 6.48], "LDA": [5.7, 5.68, 6.56]}, "normal to the film": {"static_permittivity's_numerical_range": {"r²SCAN+rVV10": [56.6, 59.0], "PBEsol": [63.8, 67.1], "LDA": [56.5, 58.9]}, "permittivity_between_fields_of_±1_MV_per_cm": {"r²SCAN+rVV10": 57.3, "PBEsol": 64.4, "LDA": 57.3}, "polarisation_gained_in_each_field_uC_per_cm2": {"r²SCAN+rVV10": [4.88, 5.09], "PBEsol": [5.4, 5.83], "LDA": [4.9, 5.06]}, "energy_stored_in_each_field_J_per_cm3": {"r²SCAN+rVV10": [2.4, 2.53], "PBEsol": [2.63, 2.91], "LDA": [2.42, 2.53]}}, "soft_mode_along_a_b_c_per_cm": {"r²SCAN+rVV10": [278, 278, 157], "PBEsol": [266, 266, 127], "LDA": [119, 119, 155]}, "its_share_of_the_ions'_permittivity": {"r²SCAN+rVV10": [0.16, 0.12, 0.52], "PBEsol": [0.17, 0.12, 0.23], "LDA": [0.1, 0.11, 0.53]}, "the_cell's_lowest_and_highest_optical_vibration_per_cm": {"PBEsol": [94, 860]}, "gap_eV": {"r²SCAN+rVV10": 2.59, "PBEsol": 2.19, "LDA": 2.16, "HSE06": 3.83, "dielectric-dependent hybrid": 3.8}, "dielectric-dependent_hybrid's_share_of_exact_exchange": 0.169, "space_group": {"r²SCAN+rVV10": "P1, whose arrangement is itself polar", "PBEsol": "P1, whose arrangement is itself polar", "LDA": "P1, whose arrangement is itself polar"}, "a_b_c_A": {"r²SCAN+rVV10": [4.511, 4.489, 2.961], "PBEsol": [4.524, 4.503, 2.956], "LDA": [4.482, 4.459, 2.935]}, "angles_deg": {"r²SCAN+rVV10": [89.6, 88.7, 88.3], "PBEsol": [89.7, 88.7, 88.1], "LDA": [89.7, 88.7, 88.3]}, "volume_per_formula_unit_A3": {"r²SCAN+rVV10": 29.96, "PBEsol": 30.09, "LDA": 29.31}, "mean_polar_shift_of_Ti_along_a_b_c_A": {"r²SCAN+rVV10": [-0.032, -0.032, 0.042], "PBEsol": [-0.037, -0.038, 0.045], "LDA": [-0.028, -0.028, 0.041]}, "polarisation_of_the_ions'_shifts_by_formal_charges_uC_per_cm2": {"r²SCAN+rVV10": 11.2, "PBEsol": 12.5, "LDA": 10.4}, "as_a_film": {"normal_along_a_b_c": [0.55, -0.01, 0.84], "mean_stress_in_the_plane_GPa": {"r²SCAN+rVV10": -3.6, "PBEsol": -3.3, "LDA": -3.6}, "energy_over_the_stress-free_cell_meV_per_formula_unit": {"r²SCAN+rVV10": 6.5, "PBEsol": 6.0, "LDA": 6.3}}, "what_explains_them_in_r²SCAN+rVV10": {"by_element": {"Al": {"mean_bond_A": 1.866, "shortest_bond_A": 1.781, "coordination": 5.4, "largest_shift_A": 0.29, "mean_PBEsol_born_charge_along_a_b_c_e": [3.45, 3.43, 3.49]}, "Ti": {"mean_bond_A": 1.922, "shortest_bond_A": 1.749, "coordination": 5.4, "largest_shift_A": 0.43, "mean_PBEsol_born_charge_along_a_b_c_e": [5.29, 5.26, 6.39]}, "O": {"largest_shift_A": 0.28, "mean_PBEsol_born_charge_along_a_b_c_e": [-2.58, -2.56, -3.02]}}, "framework's_bonds": {"ideal": 45, "lost": 0, "new": 0}, "cations_on_the_sites_beside_each_anion_vacancy": ["Al Ti Ti"], "valence_edge": {"over_the_mean_potential_at_the_oxygen_cores_eV": 122.7, "elements'_shares": {"O": 0.98}}, "conduction_edge": {"over_the_mean_potential_at_the_oxygen_cores_eV": 125.29, "elements'_shares": {"Ti": 0.89, "O": 0.09}}}, "changes": {"from": "rutile TiO₂ with 2 Al for Ti and 1 O vacancy in 8 formula units, in the lowest arrangement found, as a (101) film at 0% biaxial strain", "1000 over the static permittivity normal to the film": {"r²SCAN+rVV10": 0.3, "PBEsol": 0.4, "LDA": 0.2, "methods_agree_on_the_sign": "too close to tell"}, "1000 over the mean static permittivity": {"r²SCAN+rVV10": 0.3, "PBEsol": 0.5, "LDA": 0.3, "methods_agree_on_the_sign": "too close to tell"}, "the permittivity between fields of ±1 MV/cm normal to the film": {"r²SCAN+rVV10": -0.8, "PBEsol": -1.4, "LDA": -0.7, "methods_agree_on_the_sign": "too close to tell"}, "the gap, in eV": {"r²SCAN+rVV10": 0.02, "PBEsol": 0.02, "LDA": 0.02, "HSE06": 0.03, "dielectric-dependent hybrid": 0.02, "methods_agree_on_the_sign": "too close to tell"}}, "r²SCAN+rVV10_structure": {"cell_A": [[4.577, 4.552, 0.07], [4.443, -4.425, 0.037], [-4.574, -0.078, -5.975]], "fractional_positions": {"Al": "0.3688 0.8675 0.7353; 0.8753 0.3962 0.7915", "Ti": "0.1061 0.6319 0.2636; 0.3220 0.2523 0.5058; 0.5846 0.1017 0.2037; 0.9823 0.9976 0.9940; 0.7397 0.7519 0.5042; 0.4711 0.4954 0.9901", "O": "0.3679 0.1722 0.7376; 0.3660 0.5656 0.7385; 0.0553 0.7531 0.5051; 0.4503 0.7521 0.5053; 0.1343 0.3212 0.2611; 0.1315 0.9392 0.2597; 0.1926 0.5005 0.0012; 0.8812 0.0825 0.7566; 0.8825 0.6722 0.7543; 0.6061 0.2557 0.5109; 0.6300 0.4248 0.2522; 0.2923 0.9897 0.9787; 0.6845 0.9920 0.9857; 0.6308 0.8288 0.2545; 0.7998 0.5057 0.0105"}}, "run_times": ["a search with the learned potential PET-MAD, 2 runs (23 atoms): 51 to 105 s each on 16 vCPUs (Intel Xeon).", "a search with the learned potential PET-MAD (23 atoms): 110 s on 32 vCPUs (Intel Xeon).", "PBEsol relaxation in VASP, 10 runs (23 atoms): 138 to 295 s each on 16 vCPUs (AMD EPYC, Intel Xeon).", "PBEsol forces on displaced atoms in VASP, 16 runs (23 atoms): 676 to 1,504 s each on 16 vCPUs (AMD EPYC, Intel Xeon).", "r²SCAN+rVV10 relaxation in VASP, 2 runs (23 atoms): 675 to 969 s each on 16 vCPUs (AMD EPYC, Intel Xeon).", "PBEsol permittivity and Born charges by perturbation theory in VASP, 3 runs (23 atoms): 874 to 1,410 s each on 16 vCPUs (AMD EPYC).", "r²SCAN+rVV10 forces on displaced atoms in VASP, 12 runs (23 atoms): 377 to 1,056 s each on 16 vCPUs (AMD EPYC).", "r²SCAN+rVV10 relaxation under constant forces in VASP, 2 runs (23 atoms): 813 to 1,100 s each on 16 vCPUs (AMD EPYC).", "r²SCAN+rVV10 levels on a fine mesh in VASP (23 atoms): 447 s on 16 vCPUs (AMD EPYC).", "PBEsol relaxation under constant forces in VASP, 2 runs (23 atoms): 210 to 214 s each on 16 vCPUs (AMD EPYC).", "PBEsol levels on a fine mesh in VASP, 3 runs (23 atoms): 202 to 272 s each on 16 vCPUs (AMD EPYC).", "LDA relaxation in VASP, 2 runs (23 atoms): 231 to 272 s each on 16 vCPUs (AMD EPYC, Intel Xeon).", "LDA forces on displaced atoms in VASP, 5 runs (23 atoms): 158 to 824 s each on 16 vCPUs (AMD EPYC, Intel Xeon).", "LDA permittivity and Born charges by perturbation theory in VASP (23 atoms): 493 s on 16 vCPUs (Intel Xeon).", "LDA relaxation under constant forces in VASP, 2 runs (23 atoms): 120 to 258 s each on 16 vCPUs (AMD EPYC, Intel Xeon).", "LDA levels on a fine mesh in VASP (23 atoms): 144 s on 16 vCPUs (Intel Xeon).", "HSE06 single point in VASP, 2 runs (23 atoms): 455 to 563 s each on 32 vCPUs (AMD EPYC).", "dielectric-dependent hybrid single point in VASP (23 atoms): 521 s on 32 vCPUs (AMD EPYC)."]}